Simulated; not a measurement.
{"formula": "LaCuGe2", "space_group": "Cmcm", "property": "Seebeck coefficient against doping and temperature", "of": {"carriers": "holes"}, "method": {"name": "Boltzmann equation at a constant relaxation time, on r²SCAN's bands with spin–orbit coupling", "program": "The DFT code and BoltzTraP2 26.3.1", "known_error": "In our tests on six undoped semimetals at 300 K, it had the wrong sign in four, and missed the measured coefficients by 9 to 177 μV/K. In later tests with the DFT code on ScAs and WSi₂, whose bands overlap by over 1 eV, it had the right signs, and missed their small coefficients by up to 7 μV/K. Our only test on a doped crystal whose bands overlap by over 0.1 eV in r²SCAN was Cu₃SbSe₄, which is really a semiconductor, and there it missed measured coefficients by up to 340 μV/K."}, "notes": ["Each mass is that of one parabolic band with as many holes and the same conductivity or Seebeck coefficient. Those are of the holes alone, and count the undoped crystal's own among them.", "The values without an axis are for grains of all orientations side by side.", "While one sign of carrier conducts, the coefficient depends on how the relaxation time changes with energy, and not on its length. The second set of values has scattering in proportion to the density of states, which in doped crystals missed measurements by more, nearly always falling short, and sometimes had the wrong sign. Among undoped semimetals it had the measured sign in CoSi, NbP, NbAs, TaAs and ScAs, but on r²SCAN's bands not in Fe₂VAl.", "Doping only moves the Fermi level in the static crystal's bands, which is crude at 10²¹ per cm³. Phonon drag and polarons are left out, and whether the crystal can be so doped or so heated isn't calculated."], "caution": "Some of these results are doubtful; see the notes after them.", "values": {"seebeck_coefficient_microvolt_per_K": null}, "structure": {"cell": {"a": 4.4, "b": 17.213, "c": 4.249}, "sites": [["La", "4c", 0, 0.1062, 0.25], ["Cu", "4c", 0, 0.3212, 0.25], ["Ge", "4c", 0, 0.4603, 0.25], ["Ge", "4c", 0, 0.7515, 0.25]], "relaxed_in": "r²SCAN", "starting_structure": "a calculated one from the Materials Project"}, "ground_state": {"method": "r²SCAN", "program": "dft", "energy_above_hull_meV_per_atom": 0, "magnetic_order": "none"}, "notes_on_the_results": {"notes": ["The interpolation misses further points by about 23 meV, which is more than our check allows. So the figures are only a guide, and aren't counted as this crystal's values.", "The undoped crystal's own electrons and holes change the coefficient by 10 μV/K or more up to 10²¹ per cm³ at 300 K, up to 10²¹ at 600 K and up to 10²¹ at 900 K, and the second set's often at heavier doping and lower temperature too. Those values, of which some even have their sign reversed, hang on the overlap, and on giving electrons and holes the same relaxation time. r²SCAN can close a real gap.", "The bands have an overlap of 0.71 eV, against an overlap of 0.82 eV without spin–orbit coupling. A narrow gap or an overlap can change much with the method, and these results with it. r²SCAN puts empty f bands too low and filled ones too high, so these results would be unreliable if the narrow f bands of La lay near a band edge, which this calculation doesn't tell.", "Within 0.3 eV of their top, the valence bands have maxima at a point near k = (0, 0, 0.2) (2 valleys), at a point near k = (0.1, 1, 0.11) (4 valleys, 0.11 eV lower), at a point near k = (0, 1, 0.13) (2 valleys, 0.17 eV lower), at a point near k = (0.29, 1, 0) (2 valleys, 0.22 eV lower) and further off at other points. Here k is in the reciprocal axes of the conventional cell. Valleys with a barrier of under 15 meV between them count as one.", "BoltzTraP2 interpolated the bands from 789 k-points that symmetry leaves distinct, and misses further points in and around the overlap by about 23 meV.", "If the real crystal has a gap, even HSE06 may leave it too narrow or closed, since the structure was relaxed without one, which can move the bonds that set it.", "The undoped values hang on the overlap, and the coefficient above all on the assumption that electrons and holes have the same relaxation time. At 300 K the two sets disagree even in its sign, so the bands alone don't settle it.", "No doping that was calculated gives the coefficient the carriers' own sign, so they have no power factor."]}, "run_times": {"this_property": ["r²SCAN+SOC single point with band energies, 4 runs (8 atoms, 320 k-points): from 23 s (bands at 56 k-points) to 53 s (bands at 242 k-points) on 16 vCPUs (AMD EPYC), summing to 2.9 min.", "BoltzTraP2, band interpolation and Boltzmann transport (8 atoms, 11 bands, 789 irreducible k-points): 35 s on 4 vCPUs (AMD EPYC).", "BoltzTraP2, band interpolation and search for valleys (8 atoms, 11 bands, 789 irreducible k-points): 32 s on 4 vCPUs (AMD EPYC).", "Together these used 51 vCPU-minutes."]}}